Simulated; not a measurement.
{"formula": "AuSe", "space_group": "C2/m", "property": "electron–phonon coupling and superconductivity", "method": {"name": "An attempt at harmonic phonons and their coupling to the electrons by linear response in r²SCAN, without spin–orbit coupling", "program": "dft", "known_error": "In our tests on 39 superconductors it gave 0.3 to 5.5 times the measured transition temperature, and typically 1.3 times, on 20 its λ was typically 1.5 times the value inferred from experiment, and a few metals that hardly superconduct, or don't, got transitions of up to 12 K."}, "notes": ["The run wasn't on the structure given, but on the one to which it relaxes again in r²SCAN without dispersion forces."], "caution": "The crystal's structure or ground state is in some doubt; see the notes after the results.", "values": {"electron_phonon_coupling_lambda": null, "superconducting_temperature_K": null}, "structure": {"cell": {"a": 8.332, "b": 3.685, "c": 6.345, "beta": 105.82}, "sites": [["Au", "2a", 0, 0, 0], ["Au", "2d", 0, 0.5, 0.5], ["Se", "4i", 0.1594, 0, 0.7312]], "relaxed_in": "r²SCAN+rVV10", "starting_structure": "a measured one from the Crystallography Open Database"}, "ground_state": {"method": "r²SCAN+rVV10", "program": "dft", "energy_above_hull_meV_per_atom": 0, "magnetic_order": "none"}, "notes_on_the_results": {"notes": ["No value is given. On its mesh of k-points, and without spin–orbit coupling, r²SCAN gives it a gap of about 0.3 eV, so the linear response wasn't started. The crystal may be a semiconductor, or a semimetal whose small pockets that mesh misses.", "The remaining notes are on the crystal's structure and ground state.", "The ground state's bands, in r²SCAN+rVV10, touch or overlap only slightly, and that functional can close a real gap."]}, "run_times": {"this_property": ["r²SCAN single point, 2 runs (4 atoms): 6 s (98 k-points) and 9 s (400 k-points) on 4 vCPUs (AMD EPYC).", "r²SCAN relaxation (4 atoms, 200 k-points, 7 steps): 15 s on 4 vCPUs (AMD EPYC).", "r²SCAN relaxation (4 atoms, 400 k-points, 5 steps): 10 s on 16 vCPUs (AMD EPYC).", "Together these used 4.7 vCPU-minutes."]}}